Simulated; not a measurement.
{"formula": "CuNiPdSe4", "space_group": "Imma", "property": "magnetic ordering temperature, exchange couplings and magnons", "method": {"name": "r²SCAN linear response, with a classical Monte Carlo", "program": "The DFT code and UppASD 6.0.2"}, "notes": ["The spins are turned slightly, with all the electrons free to relax, and the energy is mapped on E = −Σ J e·e over pairs of unit vectors, so a positive J favours parallel spins.", "The Curie–Weiss temperature is much rougher than an ordering temperature, and can have the wrong sign where couplings compete.", "A coupling's neighbours are the number of such pairs that an atom of its first site has, on average.", "The remaining notes are on the crystal's structure and ground state.", "Without a U, r²SCAN can turn an insulating sulfide or selenide with moments into a metal, as r²SCAN did GaV₄S₈ in our tests, though most such metals had no gap in HSE06 either.", "r²SCAN can give a metal moments that are too large, or that the real one lacks, and can choose the wrong order."], "caution": "Some of these results are doubtful; see the notes after them.", "values": {"curie_temperature_K": 235, "mean_field_temperature_K": 308, "curie_weiss_temperature_K": 308, "model_keeps_the_order": true, "magnon_bandwidth_meV": 306, "mean_spins_with_what_they_induce_μB": {"Ni": 0.96}, "chief_couplings": [{"pair": "Ni–Ni", "distance_Å": 3.58, "neighbours": 2, "J_meV": 6.8}, {"pair": "Ni–Ni", "distance_Å": 6.33, "neighbours": 4, "J_meV": -0.7}, {"pair": "Ni–Ni", "distance_Å": 7.17, "neighbours": 2, "J_meV": 4.9}, {"pair": "Ni–Ni", "distance_Å": 7.28, "neighbours": 4, "J_meV": 12.1}, {"pair": "Ni–Ni", "distance_Å": 7.28, "neighbours": 4, "J_meV": 1.1}, {"pair": "Ni–Ni", "distance_Å": 7.34, "neighbours": 2, "J_meV": 5.2}, {"pair": "Ni–Ni", "distance_Å": 8.17, "neighbours": 4, "J_meV": 2.3}, {"pair": "Ni–Ni", "distance_Å": 14.56, "neighbours": 4, "J_meV": -1.2}, {"pair": "Ni–Ni", "distance_Å": 14.56, "neighbours": 4, "J_meV": 0.0}]}, "structure": {"cell": {"a": 7.167, "b": 7.337, "c": 10.328}, "sites": [["Cu", "4e", 0, 0.25, 0.6326], ["Ni", "4c", 0.25, 0.25, 0.25], ["Pd", "4a", 0, 0, 0], ["Se", "8h", 0, 0.0243, 0.2434], ["Se", "8i", 0.239, 0.25, 0.013]], "relaxed_in": "r²SCAN", "starting_structure": "a calculated one from the Alexandria database"}, "ground_state": {"method": "r²SCAN", "program": "dft", "energy_above_hull_meV_per_atom": 0, "magnetic_order": "ferromagnetic"}, "notes_on_the_results": {"notes": ["In this calculation it is a metal.", "All of one atom's couplings add up to: Ni +79.5 meV. The model fades them out between 12 and 24 Å, and each sum is of the faded ones, though the chief couplings are given whole.", "In the model this order is stable against every small turn, so no spiral, canting or other order lies lower.", "Moments this small change their size as they turn, which the model leaves out, so the temperatures may be wrong by a factor of two or more.", "The magnons are from linear spin-wave theory without anisotropy, and the stiffness D of ħω = Dq² is 822 meV Å², the geometric mean of three principal values that run from 670 to 1000. That is an exchange stiffness A of 2.3 pJ/m. But the long waves depend too much on distant couplings for that to be given as a value. The higher magnons would be broadened by the electrons' spin flips. The model holds these small moments at a fixed size, so its magnons may be far off.", "The response is on a k-mesh of 343 points, with a smearing of 0.1 eV.", "A metal's distant couplings converge slowly. In our test on 142 metals of up to 16 atoms, by the force theorem, a k-mesh 1.5 times as fine, with the couplings faded out by 36 Å, changed the mean-field temperature by a median 1%. It changed those stiffnesses and magnon speeds that we would give as values by a median 3%, and one in ten by over 14%, and it reversed the order's stability against small turns in 9 of the metals."]}, "run_times": {"this_property": ["r²SCAN single point (14 atoms, 72 k-points, spin-polarised, light settings): 28 s on 4 vCPUs (Intel Xeon).", "r²SCAN single point with exchange couplings (14 atoms, 7×7×7 k-mesh, spin-polarised): 3.4 min on 16 vCPUs (Intel Xeon).", "UppASD, classical Heisenberg Monte Carlo temperature scan with the model's ground state and spin waves (2 spins and 422 couplings per cell, supercells of some thousands of spins): 6.2 min on 2 vCPUs (AMD EPYC).", "Together these used 69 vCPU-minutes."]}}